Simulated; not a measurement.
{"formula": "DyCrO4", "space_group": "I4_122", "property": "piezoelectric response", "method": {"name": "r²SCAN+U (U = 1 eV on Cr), from the Berry phases and stresses of strained cells, the Born charges and the vibrations at Γ, at 0 K, with those charges from Berry phases, and with the electronic permittivity in HSE06, in its magnetic order", "program": "our DFT code", "known_error": "In our tests of r²SCAN on three crystals like wurtzite, d₃₃ was 2 to 20% from the measured one, and a soft crystal's coefficients, or those whose electrons' and atoms' parts largely cancel, can be much further off; none of those tests used our PAW files with 4f in the core or was on a magnet."}, "notes": ["Perturbation theory here doesn't take r²SCAN with spin, so the electronic permittivity, on which k² and g rest in part, is HSE06's. In our tests HSE06's electronic permittivity was 5% below the measured one in MnO, and 7 to 25% below PBEsol+U's in four oxides.", "The coefficients are the independent ones of one domain, in Voigt's notation, with x along a and y in the plane of a and b. e is for a held strain, and d for a free crystal. Both change sign in the inverted crystal.", "The remaining notes are on the crystal's structure and ground state.", "Dy is calculated as trivalent, with its 4f electrons held in the core, so their moment and levels are left out. Its PAW file is pslibrary's, regenerated with an added f projector that was set by agreement with VASP.", "r²SCAN+U can choose the wrong magnetic order, or give one to a crystal that really has none.", "With a U, an order of the d orbitals can distort a crystal far more than it really does."], "structure": {"cell": {"a": 7.106, "c": 6.232}, "sites": [["Dy", "4a", 0, 0, 0], ["Cr", "4b", 0, 0, 0.5], ["O", "16g", 0.005, 0.6829, 0.9243]], "relaxed_in": "r²SCAN+U (U = 1 eV on Cr)", "starting_structure": "a measured one from the Crystallography Open Database"}, "values": {"largest_longitudinal_e_C_per_m2": 0.0, "largest_longitudinal_d_pC_per_N": 0.0, "largest_shear_d_pC_per_N": 2.7, "size_of_hydrostatic_d_pC_per_N": 0.0, "largest_longitudinal_g_mV_m_per_N": 0.0, "largest_thickness_coupling_k2_percent": 0.0, "largest_shear_thickness_coupling_k2_percent": 0.1, "largest_clamped_film_e31f_C_per_m2": 0.15, "largest_harvesting_figure_GPa": 0.26, "e_C_per_m2": {"e14": -0.14}, "d_pC_per_N": {"d14": -2.7}, "elastic_constants_GPa": {"C11": 243, "C12": 63.8, "C13": 93.6, "C33": 330, "C44": 51.6, "C66": 17.2}}, "ground_state": {"method": "r²SCAN+U", "program": "our DFT code", "energy_above_hull_meV_per_atom": 0, "magnetic_order_without_4f_moments": "ferromagnetic"}, "notes_on_the_results": {"notes": ["Its symmetry allows a shear response alone, and no longitudinal one. Of e₁₄, 0.00 comes from the electrons with the atoms held, and −0.14 from the atoms' shifts, to which the vibration at 763 cm⁻¹ (74% O and 26% Cr, by kinetic energy) gives −0.37.", "A plate's most nearly longitudinal thickness vibration has a coupling k² of under 0.1%, however the plate is cut. A shear thickness vibration's k² is up to 0.1%, with the normal along (x, y, z) = (0.84, 0.00, 0.54). Its motion is along (x, y, z) = (0.00, 1.00, 0.00), with an e of 0.06 C/m² in size and a stiffness at zero field of 27.1 GPa. The static permittivity along that normal is 12.8.", "In a film that its substrate holds in the plane, the transverse coefficient e₃₁,f, which is the charge on its faces for a stretch in the plane, is up to 0.15 C/m² in size, with the film's normal along (x, y, z) = (0.31, 0.93, 0.22). With that normal, e₃₁,f is −0.15 C/m² for a stretch along (x, y, z) = (0.75, −0.10, −0.65), against +0.11 for one across that. Of the −0.15, 0.00 comes from the electrons with the atoms held, and −0.15 from the atoms' shifts, to which the vibration at 763 cm⁻¹ (74% O and 26% Cr, by kinetic energy) gives −0.41. The harvesting figure e₃₁,f²/ε is up to 0.26 GPa, with the normal along (x, y, z) = (0.29, 0.94, 0.17), where the film's relative permittivity is 10.2.", "The largest shear coefficient of any cut is 2.7 pC/N in size, with the field along any direction normal to c, and the shear in the plane normal to the field. The crystal isn't polar, so an equal pressure on all sides gives no polarisation.", "For comparison, the crystal was relaxed again and calculated wholly in PBEsol, with a U of 2.8 eV on Cr. Its volume there is 1.0% smaller. Its gap on the k-mesh is then 0.36 eV. That gives a largest longitudinal e of 0.00 C/m² and d of 0.0 pC/N. That relaxation, and any run in PBEsol with phonons or Berry phases, count in this record's times, but not in its values.", "The remaining notes are on the crystal's structure and ground state.", "The crystal's structure is within 0.1 Å of space group I4_1/amd.", "The crystal's relaxation began in space group I4_1/amd with 12 atoms in the primitive cell, and didn't keep that symmetry.", "In our tests on oxides of tetravalent or pentavalent Cr, so narrow a gap in r²SCAN with a U was typically a quarter of HSE06's. So it may be several times too narrow, though the only one that we could set against measurement was too wide."]}, "run_times": {"this_property": ["Our DFT code, r²SCAN+U finite-difference Γ-point phonons with their ground state (12 atoms, 256 k-points, spin-polarised): 11 min on 16 vCPUs (Intel Xeon).", "Our DFT code, r²SCAN+U single point with Berry-phase polarisation (12 atoms, 7×7×7 k-mesh, spin-polarised): 69 s on 4 vCPUs (Intel Xeon).", "Our DFT code, r²SCAN+U single point with Berry-phase polarisation, 15 runs (12 atoms, spin-polarised): from 23 s (8×8×8 k-mesh) to 2.0 min (7×7×7 k-mesh) on 16 vCPUs, summing to 15 min.", "Our DFT code, HSE06 single point (12 atoms, 45 k-points, spin-polarised): 57 s on 16 vCPUs (AMD EPYC).", "Our DFT code, HSE06 DFPT permittivity and Born charges with their ground state (12 atoms, 45 k-points, spin-polarised): 13 min on 32 vCPUs (Intel Xeon).", "Our DFT code, PBEsol+U single point, 5 runs (12 atoms, spin-polarised): from 10 s (32 k-points, light settings) to 50 s (256 k-points) on 4 vCPUs (Intel Xeon), summing to 1.8 min.", "Our DFT code, PBEsol+U search for the lowest filling of the orbitals, 2 runs (12 atoms, 3×3×3 k-mesh, spin-polarised, light settings): 8 to 99 s each on 4 vCPUs (Intel Xeon).", "Our DFT code, PBEsol+U relaxation (12 atoms, 5×5×5 k-mesh, spin-polarised, 7 steps): 3.6 min on 4 vCPUs (Intel Xeon).", "Our DFT code, PBEsol+U relaxation (12 atoms, 256 k-points, spin-polarised, 2 steps): 25 s on 16 vCPUs (Intel Xeon).", "Our DFT code, PBEsol+U single point with band energies (12 atoms, 256 k-points, bands at 97 k-points, spin-polarised): 22 s on 16 vCPUs (Intel Xeon).", "Our DFT code, PBEsol+U single point with band energies (12 atoms, 256 k-points, bands at 39 k-points, spin-polarised): 80 s on 4 vCPUs (Intel Xeon).", "Our DFT code, PBEsol+U DFPT Γ-point phonons, permittivity and Born charges with their ground state (12 atoms, 256 k-points, 256-point k-mesh for the field's response in a reduced basis, 1,152-point k-mesh for the sum of the electric susceptibility, spin-polarised): 11 min on 16 vCPUs (Intel Xeon).", "Our DFT code, PBEsol+U single point with Berry-phase polarisation, 5 runs (12 atoms, 8×8×8 k-mesh, spin-polarised): 50 s to 1.9 min each on 16 vCPUs, summing to 7.1 min.", "Together these used 20 vCPU-hours."]}}